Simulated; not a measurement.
{"formula": "Ag5SbTe6", "space_group": "C2/m", "property": "Mössbauer parameters", "of": {"nucleus": "121Sb"}, "method": {"name": "r²SCAN+rVV10", "program": "dft", "known_error": "In our tests its isomer shifts missed 16 measured ones by 0.5 mm/s on average, and its quadrupole couplings missed 83 measured ones of various elements, three of them Sb's, by 10% in the median."}, "notes": ["The parameters are for atoms at rest. Velocities are for the γ ray of 37.13 keV. The coupling is eQVzz, for the ground level's tabulated quadrupole moment Q of −543 mb (Stone, IAEA, INDC(NDS)-0833, 2021).", "The isomer shift is against InSb, from the density at the nucleus by a straight line that is fitted to the measured shifts of 16 sites. In our tests that line put InSb itself at +0.47 mm/s, and not at zero. How well it ranks similar crystals hasn't been tested.", "Spin–orbit coupling is left out, which can move the gradients at and beside Sb and Te. In our tests it moved some heavy elements' by next to nothing, and Bi's in Bi₂Se₃ by over half."], "caution": "Some of these results are doubtful; see the notes after them.", "values": {"sites": {"Sb": {"isomer_shift_mm_per_s": -3.94, "quadrupole_coupling_mm_per_s": -0.77, "Vzz_1e21_V_per_m2": 1.75, "asymmetry": 0.67, "Vzz_axis": "towards a neighbouring Te"}}}, "structure": {"cell": {"a": 7.198, "b": 12.454, "c": 7.222, "beta": 110.05}, "sites": [["Ag", "2a", 0, 0, 0], ["Ag", "4g", 0, 0.3442, 0], ["Ag", "4h", 0, 0.1706, 0.5], ["Sb", "2d", 0, 0.5, 0.5], ["Te", "4i", 0.2314, 0, 0.738], ["Te", "8j", 0.2449, 0.3297, 0.764]], "relaxed_in": "r²SCAN+rVV10", "starting_structure": "a calculated one from the Alexandria database"}, "ground_state": {"method": "r²SCAN+rVV10", "program": "dft", "energy_above_hull_meV_per_atom": 25, "magnetic_order": "none"}, "notes_on_the_results": {"notes": ["At Sb, a coarser mesh of k-points changes the quadrupole coupling by 0.06 mm/s.", "By Löwdin's projections, Sb's valence shell holds 1.82 s and 2.83 p electrons, of which the p orbital along the axis of Vzz holds 0.93 electrons, and the two across it 0.95 each on average. These counts move charge from anions to cations, so they compare only between sites with like neighbours, and to about 0.03 electron. In our tests an imbalance of under 0.2 electron followed the gradient poorly. In a few test crystals an s electron was worth about −19 mm/s of shift, and a p electron +1."]}, "run_times": {"this_property": ["r²SCAN+rVV10 single point with electric field gradients, 2 runs (12 atoms): 16 s (288 k-points) and 35 s (600 k-points) on 16 vCPUs (AMD EPYC).", "r²SCAN+rVV10 single point (12 atoms, 288 k-points): 25 s on 16 vCPUs (AMD EPYC).", "Together these used 20 vCPU-minutes."]}}